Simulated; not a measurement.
{"formula": "CsBi2", "space_group": "Fd-3m", "property": "relaxed structure and ground state", "method": {"name": "optB88-vdW", "program": "VASP 6.6.1", "in_general": "The crystal is relaxed with density functional theory in VASP, a plane-wave PAW code, using optB88-vdW, a nonlocal van der Waals functional, with spin. DFT starts from a learned potential's guess (PET-MAD or PET-OMat) where that lies near the starting structure, and from the starting structure too where the guess goes far. A few collinear magnetic orders are tried wherever a moment survives, and the relaxation keeps the starting symmetry unless such an order lowers it. All this is at 0 K, for perfectly ordered crystals, without zero-point energy, spin–orbit coupling or a Hubbard U. VASP gives the energies, forces and stresses, and our own optimiser moves the atoms and the cell, with the stress corrected for the finite cutoff."}, "values": {"volume_Å3_per_atom": 38.91, "density_g_per_cm3": 7.84, "formation_energy_eV_per_atom": -0.397, "band_gap_eV": 0.0, "magnetic_order": "none"}, "structure": {"origin_choice": 2, "cell": {"a": 9.775}, "sites": [["Cs", "8a", 0.125, 0.125, 0.125], ["Bi", "16d", 0.5, 0.5, 0.5]], "relaxed_in": "optB88-vdW", "starting_structure": "a calculated one from the Materials Project", "before_relaxation": {"space_group": "Fd-3m", "origin_choice": 2, "cell": {"a": 9.759}, "sites": [["Cs", "8a", 0.125, 0.125, 0.125], ["Bi", "16d", 0.5, 0.5, 0.5]]}}, "notes_on_the_results": {"notes": ["Relaxed CsBi₂: space group Fd-3m, 6 atoms in the primitive cell, 38.91 Å³ per atom, 7.84 g/cm³", "Neighbours: Cs has 12 Bi at 4.05 Å and 4 Cs at 4.23 Å. Bi has 6 Bi at 3.46 Å and 6 Cs at 4.05 Å.", "Formation energy: −0.397 eV per atom, from bcc Cs (space group Im-3m) and rhombohedral Bi (space group R-3m).", "The final k-mesh (8×8×8) was chosen by PBEsol single points in another DFT code, our DFT code, as the coarsest of those tried that came within 3 meV per atom and 0.03 GPa of a run with 24,389 points. A metal's energy can swing from one mesh to the next, so the next finer ones needn't come as near.", "Magnetism: no moments survive from a start with parallel spins.", "Band gap (optB88-vdW): none, so it is a metal. The density of states at the Fermi level, averaged over about 0.1 eV, is 0.47 per eV per atom. It comes from the bands on a denser k-mesh, of about 3,000 points, which leaves it uncertain by about 5%."]}, "run_times": {"this_calculation": ["The learned potential PET-OMat, finite-difference Hessian to precondition DFT's relaxation, 2 runs (6 atoms): 7 to 8 s each on 4 vCPUs (AMD EPYC).", "Our DFT code, PBEsol single point, 5 runs (6 atoms): from 4 s (7×7×7 k-mesh) to 85 s (29×29×29 k-mesh) on 4 vCPUs (Intel Xeon), summing to 1.8 min."]}}